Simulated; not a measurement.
{"material": "amorphous Sb₁₇Ga₇Se₆₀.₈Te₁₅.₂", "family": "chalcogenide glasses", "design": {"Ge": 0, "As": 0, "Sb": 17, "Si": 0, "Ga": 7, "chalcogens": {"Se": 80, "Te": 20}}, "nominal_atomic_percent": {"Sb": 17, "Ga": 7, "Se": 60.8, "Te": 15.2}, "method": "One small cell of this glass, which a learned potential quenched from the melt. r²SCAN-D3 in the DFT code relaxed the atoms without spin, in a cell whose volume the potential had set, and HSE06 was run on the result. A gap lies between a cell's highest filled and lowest empty levels at Γ. The gap without tail states leaves about four orbitals per hundred atoms out of each band. The formation energy is from the elements' crystals, with no correction. The quench is many orders of magnitude faster than any real melt's, and the glass has no hydrogen or pores, so a deposited film may be denser or lighter. This composition may crystallise or unmix when it is really melted. In tests r²SCAN-D3 lowered the potential's resting cells by 20 to 75 meV/atom, so the potential's structures are approximate. No glass with Sb and without Ge was compared with measurements. In such selenides this potential has given Sb four Se at 2.72 Å, where measured Ge–Ga–Sb–Se glasses have three at 2.58 Å, so this network may be its artefact.", "check_against_measurements": "None of these values has been checked against measurements.", "atoms_in_the_cell": {"Ga": 5, "Sb": 13, "Se": 48, "Te": 12}, "shows_crystalline_order": false, "formation_energy_ev_per_atom": -0.123, "relaxation": {"converged": true, "steps": 23, "energy_change_ev": -3.456, "largest_force_left_ev_per_angstrom": 0.064}, "structure_from_the_learned_potential": {"cubic_cell_side_angstrom": 13.379, "positions_angstrom": {"Ga": [[2.173, 10.919, 3.722], [12.843, 4.651, 5.038], [10.016, 4.869, 2.385], [2.066, 7.332, 4.288], [5.218, 9.559, 4.103]], "Sb": [[4.521, 7.102, 6.817], [11.359, 11.178, 2.33], [6.851, 6.167, 9.63], [8.422, 12.103, 7.0], [9.507, 13.296, 13.055], [5.678, 7.888, 0.621], [12.822, 12.919, 11.68], [9.895, 9.426, 12.84], [11.075, 1.161, 8.679], [6.485, 3.758, 6.943], [9.469, 2.096, 5.351], [0.591, 5.266, 8.354], [4.222, 3.608, 3.03]], "Se": [[4.32, 2.276, 0.743], [4.391, 6.933, 9.434], [6.317, 3.626, 9.522], [0.502, 4.208, 0.058], [6.677, 8.996, 11.815], [8.836, 11.021, 1.357], [7.118, 10.158, 8.303], [1.942, 7.701, 6.652], [3.094, 13.046, 11.724], [11.226, 0.387, 6.129], [1.031, 8.994, 2.952], [11.504, 6.743, 2.073], [4.074, 4.58, 6.425], [3.725, 10.704, 5.511], [7.497, 9.48, 4.914], [0.52, 12.511, 4.526], [8.614, 0.345, 9.018], [11.178, 1.605, 11.545], [11.468, 6.276, 6.216], [6.811, 3.34, 3.565], [8.787, 5.477, 12.611], [6.383, 0.204, 4.069], [0.371, 3.193, 6.709], [12.323, 9.915, 0.273], [9.546, 3.591, 0.423], [6.12, 0.249, 6.383], [1.381, 1.163, 12.378], [5.07, 10.713, 11.446], [9.799, 11.412, 11.213], [11.819, 0.114, 1.389], [6.239, 0.886, 0.921], [13.065, 12.662, 9.129], [10.217, 3.686, 8.099], [3.203, 7.757, 13.198], [3.438, 1.497, 4.386], [11.262, 3.172, 3.693], [1.221, 5.228, 3.527], [8.345, 8.497, 2.954], [4.454, 1.079, 10.391], [3.057, 11.777, 1.627], [1.119, 7.225, 10.443], [8.714, 0.191, 3.662], [7.097, 0.735, 12.111], [7.451, 6.228, 7.029], [4.5, 7.257, 3.698], [10.201, 10.12, 7.854], [11.82, 8.21, 4.907], [2.129, 3.904, 9.961]], "Te": [[12.205, 10.294, 6.327], [4.788, 10.874, 8.878], [1.152, 1.267, 3.305], [2.725, 1.842, 8.638], [11.56, 4.748, 10.061], [12.777, 8.824, 9.586], [10.452, 7.345, 9.859], [3.046, 5.192, 13.334], [6.203, 5.209, 12.949], [5.399, 10.895, 1.764], [12.599, 6.34, 13.165], [7.812, 5.787, 3.432]]}}, "structure_relaxed_by_dft": {"cubic_cell_side_angstrom": 13.379, "positions_angstrom": {"Ga": [[2.489, 11.395, 3.669], [12.755, 4.755, 4.976], [10.063, 4.59, 2.455], [1.985, 7.667, 4.572], [5.423, 9.755, 4.136]], "Sb": [[4.524, 7.406, 7.178], [11.587, 10.782, 2.256], [6.507, 5.998, 10.293], [8.645, 12.075, 6.761], [9.382, 13.111, 13.06], [5.507, 8.014, 0.674], [12.694, 12.615, 11.713], [10.005, 9.097, 12.805], [11.291, 1.017, 8.567], [7.184, 4.14, 7.263], [9.714, 2.054, 5.059], [0.238, 5.294, 8.331], [4.18, 4.528, 4.123]], "Se": [[4.426, 2.396, 0.32], [4.127, 6.773, 9.701], [6.494, 3.463, 9.639], [0.594, 4.42, 0.327], [6.748, 8.834, 11.843], [9.02, 10.4, 1.474], [6.942, 10.215, 7.68], [1.91, 7.797, 6.974], [2.99, 13.004, 11.24], [11.249, 0.239, 5.989], [0.942, 9.581, 3.575], [11.074, 6.619, 1.767], [4.251, 4.81, 6.707], [4.184, 11.363, 5.316], [7.65, 9.219, 4.828], [0.802, 13.036, 4.183], [8.886, 0.029, 8.958], [11.049, 1.299, 11.648], [11.101, 6.292, 5.934], [6.633, 3.788, 3.47], [8.445, 4.924, 12.808], [6.631, 0.278, 3.896], [0.061, 3.242, 6.715], [12.505, 9.409, 0.267], [9.005, 3.169, 0.879], [6.985, 0.735, 6.195], [1.379, 0.863, 12.371], [5.872, 10.991, 11.229], [9.852, 11.218, 11.296], [11.85, 13.096, 1.193], [6.18, 1.001, 0.569], [13.02, 12.525, 9.003], [9.923, 3.807, 7.494], [2.977, 8.094, 0.079], [3.723, 1.914, 4.872], [11.658, 3.1, 3.49], [1.131, 5.621, 3.651], [8.361, 7.913, 2.981], [4.166, 1.288, 10.019], [3.195, 11.638, 1.361], [0.802, 7.053, 10.698], [8.877, 0.441, 3.114], [7.046, 0.662, 11.783], [7.495, 6.672, 7.795], [4.353, 7.545, 3.857], [10.14, 9.728, 7.712], [11.976, 8.224, 4.848], [1.797, 3.798, 9.796]], "Te": [[12.497, 9.735, 6.869], [4.83, 10.812, 8.927], [1.796, 1.746, 3.276], [2.414, 1.905, 8.243], [10.895, 4.61, 9.788], [12.54, 8.767, 10.039], [10.157, 7.381, 9.419], [2.675, 5.631, 12.73], [5.719, 4.927, 13.235], [5.575, 10.851, 1.568], [11.868, 5.612, 12.952], [8.293, 5.569, 4.267]]}}, "run_times": ["a learned potential's quench at 0.5 K/ps in LAMMPS, 4 melts to a run, 4 runs (400 to 401 atoms): 4,272 to 9,099 s each on 4 vCPUs (AMD EPYC).", "a learned potential's quench of 6 small cells in LAMMPS (81 atoms): 324 s on 4 vCPUs (AMD EPYC).", "r²SCAN-D3 relaxation, 6 runs (77 to 81 atoms): 365 to 528 s each on 16 vCPUs (Intel Xeon).", "r²SCAN-D3 single point, 6 runs (77 to 81 atoms): 15 to 23 s each on 16 vCPUs (Intel Xeon).", "HSE06 single point, 6 runs (77 to 81 atoms): 50 to 72 s each on 16 vCPUs (Intel Xeon)."]}